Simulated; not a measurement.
{"formula": "C4H12F6N10Si", "space_group": "P-1", "property": "band gap under pressure", "method": {"name": "r²SCAN+rVV10, from cells of slightly less and more volume with the shape and atoms relaxed, at 0 K", "program": "dft", "known_error": "In our tests of r²SCAN on nine mostly stiff crystals without moments, the gap's dE/d ln V was on average 1.0 eV from the measured one and its dE/dP 7 meV per GPa, though a soft crystal's error per GPa can be many times that."}, "notes": ["Its molecules, chains or layers are only weakly bound to one another, so the modulus, and any slope per GPa, is rough.", "The remaining notes are on the crystal's structure and ground state.", "In a crystal of molecules, the gap in r²SCAN+rVV10 was typically 35 to 45% narrower than by G₀W₀ in our tests."], "caution": "Some of these results are doubtful; see the notes after them.", "values": {"gap_slope_with_pressure_meV_per_GPa": -28.2, "gap_slope_with_log_volume_eV": 0.68, "least_direct_gap_slope_with_log_volume_eV": 0.68, "hydrostatic_bulk_modulus_GPa": 24.2}, "structure": {"cell": {"a": 6.086, "b": 7.372, "c": 7.385, "alpha": 97.72, "beta": 106.95, "gamma": 110.67}, "sites": [["Si", "1a", 0, 0, 0], ["C", "2i", 0.1478, 0.7795, 0.4989], ["C", "2i", 0.2475, 0.4075, 0.6925], ["N", "2i", 0.0925, 0.4675, 0.7529], ["N", "2i", 0.0977, 0.2478, 0.5351], ["N", "2i", 0.159, 0.6457, 0.3696], ["N", "2i", 0.342, 0.9335, 0.6418], ["N", "2i", 0.4966, 0.484, 0.768], ["H", "2i", 0.1344, 0.5935, 0.8552], ["H", "2i", 0.1538, 0.1735, 0.4431], ["H", "2i", 0.31, -0.008, 0.7591], ["H", "2i", 0.4038, 0.575, 0.2929], ["H", "2i", 0.408, 0.3828, 0.1273], ["H", "2i", 0.4839, 0.0652, 0.3278], ["F", "2i", 0.0381, 0.7865, 0.9452], ["F", "2i", 0.1607, 0.0368, 0.2425], ["F", "2i", 0.2743, 0.1317, 0.9721]], "relaxed_in": "r²SCAN+rVV10", "starting_structure": "a calculated one from the Materials Project"}, "ground_state": {"method": "r²SCAN+rVV10", "program": "dft", "energy_above_hull_meV_per_atom": 79, "band_gap_eV": 4.49, "magnetic_order": "none"}, "notes_on_the_results": {"notes": ["With 2% less and more volume (steps of 0.02 in ln V), and the shape and atoms relaxed, the pressure changes by +0.53 and −0.44 GPa, which is a bulk modulus of 24.2 GPa. Each 1% of volume changes a by 0.22%, b by 0.58% and c by 0.27%, and the angles too.", "The r²SCAN+rVV10 gap changes by −14 meV when squeezed and by +13 meV when stretched, so dE/d ln V is 0.68 eV and dE/dP is −28.2 meV per GPa.", "The gap stays direct, so the least direct gap has nearly the same slope.", "A slope of under 1 eV in the volume is within the method's error, so even its sign is unsure."]}, "run_times": {"this_property": ["r²SCAN+rVV10 relaxation in a fixed cell, 9 runs (33 atoms, 150 k-points): from 17 s (1 step) to 83 s (7 steps) on 16 vCPUs (Intel Xeon), summing to 7.5 min.", "r²SCAN+rVV10 single point with band energies, 3 runs (33 atoms, 36 k-points): from 8 s (bands at 67 k-points) to 13 s (bands at 83 k-points) on 16 vCPUs, summing to 34 s.", "Together these used 2.1 vCPU-hours."]}}